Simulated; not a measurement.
{"formula": "SrAuO2", "space_group": "Pmma", "property": "Bader charges", "method": {"name": "r²SCAN, with Bader's analysis of the density", "program": "our DFT code", "known_error": "In our tests on over 100 crystals, our DFT code's and VASP's mean charges of an element differed by 0.01 e in the median, and by about 0.3 e at most, in perchlorates, where our DFT code's match a calculation with all the electrons."}, "notes": ["Sites are numbered by element in the order of the structure's list, and are given only where an element's atoms differ by 0.05 e or more.", "A Bader charge is not an oxidation state: in a salt it's usually smaller, and in an alloy it also counts how the atoms share the space.", "Our own script averages the atoms' charges, and gives any maximum of the density on a bond between two like atoms of a non-metal or metalloid to those atoms.", "Electrons between the atoms, as in an electride, count as an atom's unless the density has a maximum there.", "The values leave out spin–orbit coupling."], "caution": "The crystal's structure or ground state is in some doubt; see the notes after the results.", "values": {"mean_charges_e": {"Sr": 1.6, "Au": 0.65, "O": -1.13}, "charges_of_unlike_sites_e": {"O1": -1.18, "O2": -1.07}, "mean_basin_volumes_Å3": {"Sr": 16.2, "Au": 20.2, "O": 12.8}}, "structure": {"cell": {"a": 7.323, "b": 4.629, "c": 3.66}, "sites": [["Sr", "2e", 0.25, 0, 0.492], ["Au", "2b", 0, 0.5, 0], ["O", "2a", 0, 0, 0], ["O", "2f", 0.25, 0.5, 0.7503]], "relaxed_in": "r²SCAN", "starting_structure": "a calculated one from the Alexandria database"}, "ground_state": {"method": "r²SCAN", "program": "our DFT code", "energy_above_hull_meV_per_atom": 130, "magnetic_order": "none"}, "notes_on_the_results": {"notes": ["The remaining notes are on the crystal's structure and ground state.", "Another structure of this formula, one from the Materials Project in space group C2/m, lies 81 meV per atom below the crystal."]}, "run_times": {"this_property": ["Our DFT code, r²SCAN single point with Bader charges (8 atoms, 700 k-points): 29 s on 4 vCPUs (Intel Xeon)."]}}